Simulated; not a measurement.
{"film": "amorphous ZrSiO₄", "guest": "Zn", "method": "Plane-wave PAW DFT in our DFT code, at Γ, in fixed periodic cells with one added atom of the guest. Many starts were proposed by a learned potential, and r²SCAN found every structure here, with a cutoff of 330 eV, coarse grids and a held total spin. Energies are single points at those structures, with a free spin and the program's search for lower electronic states, in r²SCAN, r²SCAN+rVV10 and PBEsol at 570 eV, and in HSE06 and DD-PBE0 at 510 eV. (The cutoffs are smooth, and the program's warnings quote their upper ends, 10% higher.) Another method may prefer another site, spin or path than r²SCAN's. DD-PBE0 is PBE0 with 1/ε∞ of exact exchange, here 0.3. A full shell with a wide gap was tested for a magnetic state only in r²SCAN. There is no spin–orbit coupling, and no thermal or zero-point term. A cell's highest filled and lowest empty Kohn–Sham levels are given where they lie at the guest, shifted for its images, which can put them outside the gap.", "cells": "The film is modelled by 6 periodic cells, with no surface, which were chosen from 8 for a low energy, a wide gap and few dangling bonds. First the learned potential PET-MAD-S 1.6 quenched them from the melt at a median rate of about 70 K/ps, with springs to keep hot anions from pairing. r²SCAN, in an earlier build of our DFT code, then aged each by keeping whichever of over 100 local disturbances lowered it, and r²SCAN+rVV10 relaxed it to zero stress. This record uses 2 of them.", "check_against_measurements": "We found no measured energy of solution or charge level to check these against. Ten ions' bonds in silica, two silicate glasses and As₂Se₃ were a mean of 3.7% from those in X-ray absorption, and mostly too long, which missed our mark of 3%. The measured ions have compensating charges nearby, which these lack, and six are in a glass of another composition.", "known_errors": "Cells scatter by a median 0.14 eV, and in 10 trials another seed's first search moved the stablest energy by a mean of 0.15 eV (each about 6% of a typical one), and at worst by 0.65 eV. In cells four times as large, 9 energies at charge +1 moved by a mean of 0.02 eV (about 1%), 16 at +2 by 0.10 eV (2%), and 10 at higher charges by 0.25 eV (5%), and at worst by 0.53 eV. About a tenth of charged sites have a potential that is centred away from the guest, and can be further off. VASP's r²SCAN, at the same structures, differed from 21 energies of solution by a mean of 0.04 eV (1.5%). A search twice as hard found a site over 0.1 eV lower for 16 of 81 charges, and ended that much higher for 3. Real films have rarer and deeper sites, and other defects, than a few small cells do, and their density may differ.", "film_alone": {"atoms_in_a_cell": {"O": 72, "Si": 18, "Zr": 18}, "density_g_per_cm3": 3.84, "r²SCAN_permittivity_at_Γ_as_a_median_of_three_cells": {"static": 10.43, "optical": 3.29}, "gap_at_Γ_eV": {"r²SCAN": 4.34, "r²SCAN+rVV10": 4.32, "PBEsol": 3.81, "HSE06": 5.51, "DD-PBE0": 6.78}}, "definitions": "An energy of solution is that of moving one atom from its own crystal (hcp Zn, relaxed in each semilocal method on a dense mesh), or from the vacuum, to the lowest site found in a cell. Any electrons go to or from the middle of that method's gap. A real contact sets another Fermi level, and each eV higher adds the charge × 1 eV, so a negative energy needn't mean that the metal dissolves. A charge is the whole cell's, and needn't be the guest's oxidation state. Its images are corrected by Kumagai and Oba's scheme. Charges from 0 to +2 were tried. A learned potential relaxed over 100 starts in a cell, in its voids and its bonds, and at each charge r²SCAN relaxed the lowest few and some others. In cell 1 r²SCAN also started from low sites found there for Ta, W and Ir. In cell 2 r²SCAN also started from low sites found there for Au, Mg and Ag. The guest replaces no atom, so a slow reaction with the film could end lower. A charge has values only if r²SCAN leaves no loose electron, hole or spin in the film in at least half of the cells, though the film's own bonds may take up or give a pair of electrons. A level under 0 or over the gap lies in a band. Two of the film's atoms count as bonded up to 0.33 Å over their covalent radii's sum, unless both are Si, Ge, B or P and they share two or more N, O or C neighbours. A bond is listed as broken or made only if their distance also changes by over 0.5 Å, and a metal's contacts with metals, Si or Ge aren't listed.", "stablest_charge_at_mid-gap": {"r²SCAN": "+2", "r²SCAN+rVV10": "+2", "PBEsol": "+2", "HSE06": "+2", "DD-PBE0": "+2"}, "its_mean_energy_of_solution_eV": {"from_its_crystal": {"r²SCAN+rVV10": -0.93, "PBEsol": -0.62}, "from_the_free_atom": {"r²SCAN": -2.3, "r²SCAN+rVV10": -2.61, "PBEsol": -2.2, "HSE06": -2.34, "DD-PBE0": -2.57}}, "mean_charge_levels_over_the_valence_edge_eV": {"r²SCAN": {"+2/0": 3.27}, "r²SCAN+rVV10": {"+2/0": 3.25}, "PBEsol": {"+2/0": 2.92}, "HSE06": {"+2/0": 4.13}, "DD-PBE0": {"+2/0": 4.87}}, "methods_agree_on": {"the_stablest_charge": true, "the_sign_from_its_crystal": true, "the_sign_from_the_free_atom": true}, "by_charge": {"0": {"mean_from_its_crystal_eV": {"r²SCAN+rVV10": 1.25, "PBEsol": 1.4}, "mean_from_the_free_atom_eV": {"r²SCAN+rVV10": -0.43, "PBEsol": -0.18, "HSE06": 0.41, "DD-PBE0": 0.38}, "r²SCAN_lowest_sites": {"cell 1": {"film's_bonds_changed": {"made": {"Zr–O": 1}}, "neighbours_Å": "O 2.06, O 2.19, Zr 2.94", "guest's_Bader_charge_e": 0.42, "cell's_moment_μB": 0, "highest_filled_level": {"over_the_film's_valence_edge_eV": 2.38, "share_on_the_guest": 0.38}, "atoms_within_3.6_Å_of_the_guest_xyz": "O -0.47 -1.95 -0.49; O -0.68 0.46 2.03; O -0.77 0.93 -2.39; O -2.70 0.72 -0.67; Zr 0.06 2.30 1.75; O 1.85 -0.48 2.19; Zr -1.29 2.42 -1.06; Zr -0.93 -3.07 1.17; O -0.23 -2.03 2.74; O 0.36 3.40 -0.13; O 1.90 0.73 -2.79; O -1.91 2.72 1.00; O 3.33 -0.40 -0.96; O 1.64 -1.87 -2.48"}, "cell 2": {"from_its_crystal_eV": 1.2, "film's_bonds_changed": {"broken": {"Si–O": 1, "Zr–O": 1}, "made": {"Zr–O": 1}}, "neighbours_Å": "O 1.85, O 2.19, Si 2.21", "guest's_Bader_charge_e": 0.64, "cell's_moment_μB": 0, "highest_filled_level": {"over_the_film's_valence_edge_eV": 1.42, "share_on_the_guest": 0.34}, "atoms_within_3.6_Å_of_the_guest_xyz": "O 0.44 -0.30 1.77; O 1.79 1.24 -0.19; Si 0.49 -0.83 -1.98; O -1.84 1.10 1.64; O -1.35 2.51 -0.58; Si -1.24 2.47 1.00; O 2.12 -0.88 -1.89; O -0.05 -2.36 -2.00; O 0.30 2.80 1.35; Si 1.81 2.44 0.84; O 0.03 0.03 -3.32; Zr -1.10 -0.56 3.14; O -2.97 0.56 -1.80; O -1.40 -2.32 2.27; O 3.36 -0.59 1.12; Zr 3.48 0.18 -0.90"}}}, "+1": {"mean_from_its_crystal_eV": {"r²SCAN": 0.48, "r²SCAN+rVV10": 0.36, "PBEsol": 0.7}, "mean_from_the_free_atom_eV": {"r²SCAN": -0.99, "r²SCAN+rVV10": -1.32, "PBEsol": -0.88, "HSE06": -0.74, "DD-PBE0": -0.85}, "r²SCAN_lowest_sites": {"cell 1": {"from_its_crystal_eV": 0.46, "charge_correction_in_that_eV": 0.17, "film's_bonds_changed": {"broken": {"Zr–O": 1}, "made": {"Zr–O": 4}}, "neighbours_Å": "O 1.94, O 1.98, O 2.10, O 2.11, O 2.20", "guest's_Bader_charge_e": 1.37, "cell's_moment_μB": 1.0, "atoms_within_3.6_Å_of_the_guest_xyz": "O 0.63 1.34 1.25; O 0.00 -1.86 0.69; O -1.95 0.11 0.77; O -0.30 -0.29 -2.06; O 1.78 0.80 -1.02; Si 1.20 0.26 -2.43; Si 0.75 -2.99 -0.19; Zr -1.15 1.93 2.23; Zr 2.53 1.87 0.75; Zr -1.64 -1.82 2.14; O 2.11 -2.36 -0.77; Si -3.32 -0.14 -0.17; O -2.91 -1.23 -1.32; O -1.33 3.19 0.50; O -1.12 -0.04 3.33; Zr -1.51 -1.95 -2.50"}, "cell 2": {"from_its_crystal_eV": 0.51, "charge_correction_in_that_eV": 0.15, "film's_bonds_changed": "none", "neighbours_Å": "O 2.03, O 2.26, O 2.37", "guest's_Bader_charge_e": 0.79, "cell's_moment_μB": 1.0, "guest's_Hirshfeld_moment_μB": 0.62, "highest_filled_level": {"over_the_film's_valence_edge_eV": 2.33, "share_on_the_guest": 0.61}, "lowest_empty_level": {"over_the_film's_valence_edge_eV": 3.74, "share_on_the_guest": 0.47}, "atoms_within_3.6_Å_of_the_guest_xyz": "O 0.11 1.72 1.07; O -0.59 0.07 -2.18; O -1.74 -0.21 1.58; O 1.85 1.16 -2.21; Si 0.48 1.04 -2.98; Zr -1.47 1.64 2.44; O 0.49 0.52 3.37; O 3.01 1.60 0.59; Zr 1.64 2.09 2.34; Si -2.32 -1.59 2.21"}}}, "+2": {"mean_from_its_crystal_eV": {"r²SCAN+rVV10": -0.93, "PBEsol": -0.62}, "mean_from_the_free_atom_eV": {"r²SCAN": -2.3, "r²SCAN+rVV10": -2.61, "PBEsol": -2.2, "HSE06": -2.34, "DD-PBE0": -2.57}, "r²SCAN_lowest_sites": {"cell 1": {"from_its_crystal_eV": -1.08, "charge_correction_in_that_eV": 0.49, "film's_bonds_changed": {"broken": {"Zr–O": 1}, "made": {"Zr–O": 3}}, "neighbours_Å": "O 1.94, O 1.98, O 2.09, O 2.12, O 2.21", "guest's_Bader_charge_e": 1.37, "cell's_moment_μB": 0, "atoms_within_3.6_Å_of_the_guest_xyz": "O 0.63 1.34 1.25; O -0.06 -1.86 0.69; O -0.28 -0.29 -2.05; O -1.96 0.14 0.78; O 1.79 0.80 -1.02; Si 1.20 0.28 -2.43; Si 0.71 -3.01 -0.15; Zr -1.16 1.92 2.24; O 2.06 -2.35 -0.70; Zr 2.52 1.87 0.75; Zr -1.67 -1.79 2.14; Si -3.33 -0.12 -0.16; O -2.89 -1.21 -1.30; Zr -1.50 -1.95 -2.48; O -1.13 -0.03 3.35; O -1.32 3.24 0.51"}, "cell 2": {"charge_correction_in_that_eV": 0.6, "film's_bonds_changed": "none", "neighbours_Å": "O 1.80, O 1.92, O 2.04", "guest's_Bader_charge_e": 1.37, "cell's_moment_μB": 0, "atoms_within_3.6_Å_of_the_guest_xyz": "O -0.54 0.28 1.69; O 1.03 -0.33 -1.59; O 0.79 1.86 -0.26; O 2.32 0.01 1.03; O -1.27 -1.45 -1.82; Si -0.20 -0.52 -2.62; Zr 2.65 0.92 -0.91; Zr 0.99 0.55 3.03; Si 0.79 3.06 0.78; O -0.88 0.81 -3.16"}}}}, "doubts": ["Some of these results are doubtful; see the notes after them."], "notes_on_the_results": {"doubts": ["At charge +1 in cell 1, in r²SCAN, r²SCAN+rVV10, PBEsol, HSE06 and DD-PBE0, an electron lies in the film, away from the guest."]}, "run_times": ["the guest's starting places, by geometry alone, 2 runs: 8 s each on 4 vCPUs (AMD EPYC).", "relaxations with a learned potential, and not DFT, 12 runs (109 atoms): 4 to 20 s each on one shared H100.", "relaxations at each charge, in r²SCAN at the searches' cutoff, in our DFT code, 2 runs (109 atoms): 978 to 2,801 s each on 8 vCPUs (Intel Xeon).", "relaxations at each charge, in r²SCAN at the searches' cutoff, in our DFT code, 6 runs (109 atoms): 194 to 749 s each on 4 vCPUs (AMD EPYC 9755, AMD EPYC 9845).", "single points in r²SCAN, then r²SCAN+rVV10, then PBEsol, with the search for lower states, in our DFT code, 8 runs (108 to 109 atoms): 109 to 469 s each on 8 vCPUs (AMD EPYC, AMD EPYC 9755, Intel Xeon).", "single points in HSE06, then DD-PBE0, with the search for lower states, in our DFT code, 2 runs (108 atoms): 16 to 18 s each on one H200.", "relaxations of the film with the guest taken out, in r²SCAN at the searches' cutoff, in our DFT code, 2 runs (108 atoms): 347 to 1,026 s each on 4 vCPUs (AMD EPYC 9755, Intel Xeon).", "single points in HSE06, then DD-PBE0, with the search for lower states, in our DFT code, 6 runs (109 atoms): 16 to 29 s each on one H100.", "the free atom in r²SCAN, in our DFT code (1 atoms): 19 s on 8 vCPUs (AMD EPYC).", "the free atom in r²SCAN+rVV10, in our DFT code (1 atoms): 18 s on 8 vCPUs (AMD EPYC).", "the free atom in PBEsol, in our DFT code (1 atoms): 8 s on 8 vCPUs (AMD EPYC).", "the free atom in HSE06, in our DFT code (1 atoms): 29 s on 8 vCPUs (AMD EPYC).", "the free atom in DD-PBE0, in our DFT code (1 atoms): 28 s on 8 vCPUs (AMD EPYC).", "the guest's own crystal, relaxed in r²SCAN, in our DFT code (2 atoms): 11 s on 8 vCPUs (AMD EPYC).", "the guest's own crystal, relaxed in r²SCAN+rVV10, in our DFT code (2 atoms): 12 s on 8 vCPUs (AMD EPYC).", "the guest's own crystal, relaxed in PBEsol, in our DFT code (2 atoms): 8 s on 8 vCPUs (AMD EPYC)."]}